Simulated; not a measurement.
{"formula": "Na4Tl3CoO8", "space_group": "R-3m", "property": "orbital make-up of the electronic states", "method": {"name": "r²SCAN, with Löwdin's projections of the states", "program": "our DFT code", "known_error": "In our tests on 61 crystals, our DFT code and VASP agreed within 0.05 eV on a centre and 1 point on a share nine times in ten, but another choice of orbitals often changes a share by 10 to 60% of itself, and typically moves a centre by 0.1 eV, or by 0.3 for an early metal's d and 0.7 for a metal's p."}, "notes": ["Our DFT code projects the states on free atoms' orbitals, made orthogonal by Löwdin's method, and our own script averages over energy, so counts and shares are approximate.", "A shell's centre is the mean energy of the middle 80% of its filled states, over all its element's atoms, and its marks are the means around their 10% and 90% points. Its count includes its share of the bonds, so a formally empty shell has one too.", "What a shell has below the lowest energy that is counted, as in the 2s bands of N, O and F, is left out, so its count can be short.", "Energies are from the valence-band top, and states are counted down to −12 eV, or −17 for Tl 6s. A shell may have gaps between its marks, so its centre is a mean and needn't be a level. Weight in a distant band can pull a mark far out, and the centre too.", "The shares of the highest filled and the lowest empty state are means over any states that are degenerate with them. Those within 0.3 eV can differ, since a flatter band nearby can outweigh that state.", "These states are calculated without spin–orbit coupling, which would split Tl 6p."], "caution": "Some of these results are doubtful; see the notes after them.", "values": {"filled_shells": {"Tl 6s": {"electrons_per_atom": 0.8, "centre_eV": -5.7, "lower_mark_eV": -6.0, "upper_mark_eV": -3.7}, "Tl 6p": {"electrons_per_atom": 0.8, "centre_eV": -3.39, "lower_mark_eV": -5.5, "upper_mark_eV": -1.6}, "Co 3d": {"electrons_per_atom": 7.2, "centre_eV": -1.14, "lower_mark_eV": -3.7, "upper_mark_eV": -0.1}, "O 2p": {"electrons_per_atom": 5.0, "centre_eV": -2.42, "lower_mark_eV": -4.9, "upper_mark_eV": -0.7}}, "shares_within_0.3_eV_of_the_valence_band_top_percent": {"Co 3d": 67, "O 2p": 29, "Tl 6s": 1, "Tl 6p": 1, "the rest": 2}, "shares_within_0.3_eV_of_the_conduction_band_bottom_percent": {"O 2p": 33, "Tl 6s": 16, "Co 3d": 8, "Tl 6p": 1, "the rest": 42}, "shares_of_the_highest_filled_state_percent": {"Co 3d": 48, "O 2p": 47, "Tl 6s": 2, "the rest": 3}, "shares_of_the_lowest_empty_state_percent": {"O 2p": 29, "Tl 6s": 14, "Co 3d": 12, "the rest": 45}}, "structure": {"cell": {"a": 6.524, "c": 16.211}, "sites": [["Na", "3a", 0, 0, 0], ["Na", "9e", 0.5, 0, 0], ["Tl", "9d", 0.5, 0, 0.5], ["Co", "3b", 0, 0, 0.5], ["O", "6c", 0, 0, 0.245], ["O", "18h", 0.1464, 0.8536, 0.5689]], "relaxed_in": "r²SCAN", "starting_structure": "a calculated one from the Alexandria database"}, "ground_state": {"method": "r²SCAN", "program": "our DFT code", "energy_above_hull_meV_per_atom": 75, "magnetic_order": "none"}, "notes_on_the_results": {"notes": ["The rest of the states lies in shells that aren't named, such as most elements' outer s, or in no orbital, as between the atoms. At the conduction-band bottom it is so large that the named shells are a poor description. Most metals' empty p shells aren't projected on, so their neighbours' counts and shares take in part of that weight.", "The remaining notes are on the crystal's structure and ground state.", "The crystal's relaxation began in space group C2/m with 16 atoms in the primitive cell, and ended within 0.03 Å of the higher symmetry of space group R-3m.", "At its size, the gap in r²SCAN is typically 20 to 40% too narrow, by our tests, and can be under half the real one."]}, "run_times": {"this_property": ["Our DFT code, r²SCAN single point with density of states (16 atoms, 6×6×6 k-mesh, 12×12×12 k-mesh for the density of states): 11 s on 16 vCPUs (AMD EPYC)."]}}